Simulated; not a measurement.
{"formula": "C13H9Cl2N5O2S", "space_group": "P-1", "property": "spin–orbit splittings at the band edges", "method": {"name": "r²SCAN with spin–orbit coupling", "program": "dft", "known_error": "In our tests on 11 semiconductors with no atom heavier than tellurium, r²SCAN's split-off energies were typically 5% under the measured ones (in Carrier and Wei, arXiv:cond-mat/0403409), while its gaps are usually too narrow, and its spin splittings have had only one test against measurement (Sakano et al., arXiv:1205.3005)."}, "notes": ["The bands, and so the gap, were made self-consistent with spin–orbit coupling, with no atom moved.", "The crystal has an inversion, which with time reversal keeps every level twofold, so no band's spins are split.", "Coordinates of k are in the reciprocal axes of the conventional cell.", "The remaining notes are on the crystal's structure and ground state.", "In a crystal of molecules, the gap in r²SCAN+rVV10 was typically 35 to 45% narrower than by G₀W₀ in our tests."], "values": {"r²SCAN_gap_without_the_coupling_eV": 3.7, "r²SCAN_gap_with_the_coupling_eV": 3.7, "valence_top_at": "zone-boundary point k = (0.5, 0.5, 0.5)", "conduction_bottom_at": "zone-boundary point k = (0.5, 0, 0.5)", "valence_spin_splitting_meV": 0, "valence_spin_splitting_coefficient_α_eV_Å": 0, "conduction_spin_splitting_meV": 0, "conduction_spin_splitting_coefficient_α_eV_Å": 0}, "structure": {"cell": {"a": 7.427, "b": 8.394, "c": 12.808, "alpha": 89.16, "beta": 84.23, "gamma": 64.5}, "sites": [["C", "2i", 0.0295, 0.2348, 0.0153], ["C", "2i", 0.0482, 0.2963, 0.9146], ["C", "2i", 0.1818, 0.1902, 0.0802], ["C", "2i", 0.2239, 0.3139, 0.8805], ["C", "2i", 0.2616, 0.1598, 0.3683], ["C", "2i", 0.3327, 0.9576, 0.6976], ["C", "2i", 0.3359, 0.279, 0.3331], ["C", "2i", 0.3546, 0.2076, 0.0452], ["C", "2i", 0.3763, 0.2694, 0.9459], ["C", "2i", 0.379, 0.7172, 0.4627], ["C", "2i", 0.3907, 0.9813, 0.371], ["C", "2i", 0.4047, 0.0799, 0.6635], ["C", "2i", 0.4608, 0.7791, 0.6986], ["H", "2i", 0.1037, 0.2043, 0.3937], ["H", "2i", 0.1287, 0.2825, 0.6446], ["H", "2i", 0.1618, 0.144, 0.1579], ["H", "2i", 0.1742, 1.0045, 0.7229], ["H", "2i", 0.2341, 0.4173, 0.3316], ["H", "2i", 0.4024, 0.6854, 0.7241], ["H", "2i", 0.4725, 0.1726, 0.0964], ["H", "2i", 0.5103, 0.2845, 0.9182], ["H", "2i", 0.4759, 0.3386, 0.5082], ["O", "2i", 0.0941, 0.5623, 0.741], ["O", "2i", 0.4602, 0.3907, 0.7519], ["N", "2i", 0.0923, 0.7613, 0.4202], ["N", "2i", 0.1255, 0.8893, 0.3807], ["N", "2i", 0.2465, 0.6516, 0.4725], ["N", "2i", 0.2684, 0.2617, 0.6631], ["N", "2i", 0.3069, 0.8645, 0.4069], ["S", "2i", 0.2626, 0.3984, 0.7559], ["Cl", "2i", 0.1412, 0.6559, 0.1642], ["Cl", "2i", 0.1842, 0.7871, 0.9383]], "relaxed_in": "r²SCAN+rVV10", "starting_structure": "a measured one from the Crystallography Open Database"}, "ground_state": {"method": "r²SCAN+rVV10", "program": "dft", "energy_above_hull_meV_per_atom": 370, "magnetic_order": "none"}, "notes_on_the_results": {"notes": ["Without the coupling, neither edge is a threefold level that lies clear of the other bands, so no split-off energy is given."]}, "run_times": {"this_property": ["r²SCAN single point, 2 runs (64 atoms): 7 s (18 k-points) and 25 s (75 k-points) on 16 vCPUs (AMD EPYC).", "r²SCAN single point with band energies, 3 runs (64 atoms, 18 k-points): from 14 s (bands at 30 k-points) to 35 s (bands at 66 k-points) on 16 vCPUs (AMD EPYC), summing to 68 s.", "r²SCAN+SOC single point with band energies (64 atoms, 18 k-points, with a search for the band edges over many further k-points): 40 s on 16 vCPUs (AMD EPYC).", "Together these used 37 vCPU-minutes."]}}